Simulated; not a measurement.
{"formula": "BaMg5Si3", "space_group": "Cmcm", "property": "Seebeck coefficient against doping and temperature", "of": {"carriers": "electrons"}, "method": {"name": "Boltzmann equation at a constant relaxation time, on r²SCAN's bands with spin–orbit coupling", "program": "The DFT code and BoltzTraP2 26.3.1", "known_error": "In our tests on six undoped semimetals at 300 K, it had the wrong sign in four, and missed the measured coefficients by 9 to 177 μV/K. In later tests with the DFT code on ScAs and WSi₂, whose bands overlap by over 1 eV, it had the right signs, and missed their small coefficients by up to 7 μV/K. In our tests on 18 doped crystals with gaps under 1 eV in r²SCAN, it missed 76 measured coefficients by 24 μV/K in the median, and nine in ten by under 100. Our checks add no k-points between the lines that a note describes, so a value can occasionally be off by several times what they show, above all where many bands cross near an edge, as in a supercell."}, "notes": ["Each mass is that of one parabolic band with as many electrons and the same conductivity or Seebeck coefficient. Those are of the electrons alone, and count the undoped crystal's own among them.", "The values without an axis are for grains of all orientations side by side.", "While one sign of carrier conducts, the coefficient depends on how the relaxation time changes with energy, and not on its length. The second set of values has scattering in proportion to the density of states, which in doped crystals missed measurements by more, nearly always falling short, and sometimes had the wrong sign. Among undoped semimetals it had the measured sign in CoSi, NbP, NbAs, TaAs and ScAs, but on r²SCAN's bands not in Fe₂VAl.", "Doping only moves the Fermi level in the static crystal's bands, which is crude at 10²¹ per cm³. Phonon drag and polarons are left out, and whether the crystal can be so doped or so heated isn't calculated."], "caution": "Some of these results are doubtful; see the notes after them.", "structure": {"cell": {"a": 4.404, "b": 14.418, "c": 13.126}, "sites": [["Ba", "4c", 0, 0.1613, 0.25], ["Mg", "4a", 0, 0, 0], ["Mg", "8f", 0, 0.1935, 0.563], ["Mg", "8f", 0, 0.4495, 0.1413], ["Si", "4c", 0, 0.9, 0.25], ["Si", "8f", 0, 0.3775, 0.549]], "relaxed_in": "r²SCAN", "starting_structure": "a calculated one from the Alexandria database"}, "values": {"net_doping_per_cm3": [1e+18, 1e+19, 1e+20, 1e+21], "seebeck_coefficient_microvolt_per_K": {"300 K": [4, -33, -103, -28], "600 K": [-4, -18, -109, -59], "900 K": [-9, -16, -76, -85]}, "seebeck_coefficient_with_scattering_by_density_of_states_microvolt_per_K": {"300 K": [6, -15, -64, 9], "600 K": [-10, -17, -61, 1], "900 K": [-16, -19, -42, -13]}, "seebeck_coefficient_by_axis_microvolt_per_K": {"a": {"300 K": [-145, -161, -117, -35], "600 K": [-121, -132, -160, -68], "900 K": [-106, -112, -150, -95]}, "b": {"300 K": [105, 79, -89, -15], "600 K": [93, 83, -32, -46], "900 K": [81, 76, 20, -71]}, "c": {"300 K": [-58, -84, -90, null], "600 K": [-37, -49, -107, -40], "900 K": [-14, -21, -71, -63]}}, "conductivity_over_relaxation_time_1e18_per_ohm_m_s": {"300 K": [3.0, 3.1, 8.4, 65], "600 K": [7.8, 7.8, 11, 62], "900 K": [14, 14, 15, 58]}, "conductivity_over_relaxation_time_by_axis_1e18_per_ohm_m_s": {"a": {"300 K": [2.5, 3.0, 13, 120], "600 K": [8.1, 8.5, 16, 120], "900 K": [17, 17, 22, 110]}, "b": {"300 K": [4.8, 4.4, 6.9, 43], "600 K": [11, 11, 10, 41], "900 K": [18, 18, 16, 39]}, "c": {"300 K": [1.7, 1.9, 5.6, 28], "600 K": [4.1, 4.2, 6.1, 27], "900 K": [6.9, 7.0, 7.9, 24]}}, "undoped_seebeck_coefficient_microvolt_per_K": {"300 K": 8, "600 K": -2, "900 K": -9}, "undoped_seebeck_coefficient_with_scattering_by_density_of_states_microvolt_per_K": {"300 K": 8, "600 K": -9, "900 K": -16}, "undoped_seebeck_coefficient_by_axis_microvolt_per_K": {"a": {"300 K": -143, "600 K": -120, "900 K": -105}, "b": {"300 K": 107, "600 K": 94, "900 K": 81}, "c": {"300 K": -55, "600 K": -36, "900 K": -13}}, "undoped_conductivity_over_relaxation_time_1e18_per_ohm_m_s": {"300 K": 3.0, "600 K": 7.8, "900 K": 14}, "undoped_conductivity_over_relaxation_time_by_axis_1e18_per_ohm_m_s": {"a": {"300 K": 2.5, "600 K": 8.0, "900 K": 16}, "b": {"300 K": 4.9, "600 K": 11, "900 K": 18}, "c": {"300 K": 1.7, "600 K": 4.1, "900 K": 6.9}}, "undoped_carriers_of_each_sign_per_cm3": {"300 K": 1.8e+19, "600 K": 4.9e+19, "900 K": 9.7e+19}, "fermi_level_above_the_conduction_band_bottom_eV": {"300 K": [0.01, 0.02, 0.09, 0.36], "600 K": [0.01, 0.02, 0.08, 0.35], "900 K": [0.01, 0.02, 0.06, 0.32]}, "conductivity_mass_in_electron_masses": {"300 K": [0.35, 0.35, 0.34, 0.43], "600 K": [0.35, 0.35, 0.35, 0.46], "900 K": [0.38, 0.38, 0.39, 0.49]}, "seebeck_mass_in_electron_masses": {"300 K": [0.86, 0.86, 0.87, 0.95], "600 K": [0.89, 0.89, 0.89, 1.0], "900 K": [0.92, 0.92, 0.93, 1.0]}, "highest_power_factor_over_relaxation_time_1e10_W_per_m_K2_s": {"300 K": 9.3, "600 K": 26, "900 K": 43}, "doping_at_that_power_factor_per_cm3": {"300 K": 1e+20, "600 K": 4e+20, "900 K": 7e+20}, "seebeck_coefficient_at_that_power_factor_microvolt_per_K": {"300 K": -89, "600 K": -96, "900 K": -100}, "with_a_coefficient_of_at_least_100_microvolt_per_K": {"highest_power_factor_over_relaxation_time_1e10_W_per_m_K2_s": {"300 K": 9.1, "600 K": 26}, "doping_at_that_power_factor_per_cm3": {"300 K": 1e+20, "600 K": 3e+20}, "seebeck_coefficient_at_that_power_factor_microvolt_per_K": {"300 K": -100, "600 K": -101}}, "overlap_of_these_bands_eV": 0.02}, "ground_state": {"method": "r²SCAN", "program": "dft", "energy_above_hull_meV_per_atom": 37, "magnetic_order": "none"}, "notes_on_the_results": {"notes": ["The undoped crystal's own electrons and holes change the coefficient by 10 μV/K or more up to 10¹⁹ per cm³ at 300 K, up to 10²⁰ at 600 K and up to 10²⁰ at 900 K, and the second set's often at heavier doping and lower temperature too. Those values, of which some even have their sign reversed, hang on the overlap, and on giving electrons and holes the same relaxation time. r²SCAN can close a real gap. HSE06 gives these bands a gap of 0.07 eV.", "The bands have an overlap of 0.02 eV, against a gap or overlap of under 0.05 eV without spin–orbit coupling. A narrow gap or an overlap can change much with the method, and these results with it.", "The sums count the calculated bands' states within 1.2 eV of the band edges, with BoltzTraP2's limit on the Fermi function's argument (fd._FD_XMAX) set to 60. For the second set, our script finds the mean squared velocity at each energy in bins of 0.005 meV, on up to eight randomly shifted k-meshes.", "BoltzTraP2 interpolated the bands from 1,598 k-points that symmetry leaves distinct, and misses further points near the edges by about 1 meV. The crystal's lattice planes lie up to 13.1 Å apart, so each k-point near a band edge was put on a line of 16 across the zone, at right angles to those planes. As a check, the sums were repeated with lines of half as many, and with a Fourier series that is smoother from one line to the next, and on a coarser mesh of the interpolated bands, each time with other random shifts. That changes the given tables of Seebeck coefficients and conductivities by 4% or less, with a coefficient's size taken as at least 86 μV/K and at most 500. Any that it changes by over 5%, or doesn't give, is null, as is an axis's coefficient wherever its conductivity is. So is any mass or power factor that rests on one, or itself changes by over 10%, or whose best doping isn't settled.", "If the real crystal has a gap, even HSE06 may leave it too narrow or closed, since the structure was relaxed without one, which can move the bonds that set it.", "The undoped values hang on the overlap, and the coefficient above all on the assumption that electrons and holes have the same relaxation time.", "The highest power factor is sought among the dopings of 10¹⁷ to 10²¹ per cm³ that give the coefficient the carriers' own sign, and leave the Fermi level within 0.5 eV of the overlap. At 300 and 600 K its coefficient is under 100 μV/K in size, so the carriers' own conduction of heat would leave a poor thermoelectric.", "The remaining notes are on the crystal's structure and ground state.", "The ground state's bands, in r²SCAN, touch or overlap only slightly, and that functional can close a real gap."]}, "run_times": {"this_property": ["r²SCAN+SOC single point with band energies, 4 runs (18 atoms, 180 k-points): from 65 s (bands at 28 k-points) to 3.7 min (bands at 251 k-points) on 16 vCPUs (Intel Xeon), summing to 9.5 min.", "r²SCAN+SOC single point with band energies, 5 runs (18 atoms, 180 k-points): from 98 s to 4.0 min (both of those: bands at 200 k-points) on 16 vCPUs (Intel Xeon), summing to 12 min.", "BoltzTraP2, band interpolation and Boltzmann transport, 4 runs (18 atoms, 12 bands): from 30 s to 58 s (both of those: 1,598 irreducible k-points) on 4 vCPUs (AMD EPYC), summing to 2.9 min.", "Together these used 5.8 vCPU-hours."]}}